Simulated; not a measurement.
{"material": "amorphous Ge₄₄S₃₂Te₂₄", "family": "selector and phase-change alloys", "design": {"base": "Ge", "second": "Te", "second_percent": 24, "third": "S", "third_percent": 32, "fourth": null, "fourth_percent": 0}, "nominal_atomic_percent": {"Ge": 44.0, "S": 32.0, "Te": 24.0}, "method": "One cell of this glass, which learned potentials quenched from the melt and DFT then relaxed. One cell's values scatter about the glass's. The melts were cooled under a load, which was chosen to bring six trial glasses near their measured densities. So fast a quench leaves more disorder than a real glass has, and the composition may really crystallise or unmix. VASP then calculated the cells in r²SCAN+rVV10 at one k-point, without spin. A cell counts as relaxed if no force is over 0.15 eV/Å. A learned potential proposes how the ions follow a strain or a field, and directions in which it slides are pinned. That can leave one cell's modulus a fifth too high. The moduli are Voigt's averages, an upper bound. Neighbours are counted within 0.4 Å of the sum of their covalent radii but not across four-membered rings, and their means are over the atoms. The mean bond length averages each kind of bond's median. The formation energy is from the elements' crystals and molecules, whose runs had their own cutoff and k-meshes, with no correction. The electrons' responses are plain r²SCAN's. The spectrum is of independent electrons on a finer mesh, with the empty bands raised by HSE06's shift. Tauc's line is fitted where α is 100,000 to 400,000 per cm. The index is at 1550 nm, from that spectrum alone. The index leaves out the defects' absorption, below the Tauc gap or under 0.25 eV in r²SCAN. A nearly gapless cell's index can be a fifth from the others'.", "check_against_measurements": {"summary": "Against measurements on chalcogenide films and glasses, this method's mean error, and its root-mean-square error in a change, were: density 3% low and 4% (32 cases, and 1 with no value); Young's modulus 14% low and 20% (32 cases); index 7% high and 11% (18 cases); dielectric constant κ 4% high and 24% (8 cases, and 2 with no value); Tauc gap 22% low and 29% (27 cases). Over amorphous materials of all sorts, they were 1% high and 2% for 50 bond lengths, and 1% high and 13% for 53 coordination numbers. Between like materials the Tauc gap did no better than predicting no change. There were too few cases to judge dielectric constant κ. No formation energy or thermal conductivity was compared.", "properties": {"density": {"bar": "met", "least_change_taken_as_resolved": "10%"}, "Young's modulus": {"bar": "missed, with an error in a change of 20%, against a bar of 13% and 44% for predicting no change", "least_change_taken_as_resolved": "22%"}, "refractive index": {"bar": "missed, with an error in a change of 11%, against a bar of 3.5% and 22% for predicting no change", "least_change_taken_as_resolved": "13%"}, "mean bond length": {"bar": "missed, with an error in a change of 2.7% among films, against a bar of 2% and 22% for predicting no change", "least_change_taken_as_resolved": "4%"}, "mean coordination number": {"bar": "missed, with an error in a change of 13% (15% among films), against a bar of 10% and 69% for predicting no change", "least_change_taken_as_resolved": "17%"}}, "failed": {"Tauc gap, between like materials": "an error in a change of 29%, against a bar of 9% and 24% for predicting no change"}}, "atoms_in_the_cell": {"Ge": 44, "S": 32, "Te": 24}, "density_g_per_cm3": 4.386, "youngs_modulus_gpa": 28.604, "mean_coordination": 2.86, "mean_bond_length_angstrom": 2.456, "formation_energy_ev_per_atom": -0.106, "bulk_modulus_gpa": 19.333, "shear_modulus_gpa": 11.41, "failures": [], "structure_from_the_learned_potential": {"cubic_cell_side_angstrom": 14.036, "positions_angstrom": {"Ge": [[2.759, 2.801, 5.855], [3.328, 2.382, 12.72], [1.697, 11.093, 5.899], [2.501, 13.808, 8.014], [7.253, 13.917, 2.88], [8.403, 11.848, 8.653], [9.043, 13.621, 11.828], [1.302, 4.729, 5.191], [13.846, 2.833, 13.971], [6.15, 10.947, 0.12], [0.629, 6.519, 6.958], [0.016, 13.322, 13.703], [5.985, 11.274, 10.638], [7.188, 3.159, 11.365], [10.134, 5.276, 4.696], [1.14, 5.993, 11.048], [8.453, 3.548, 9.18], [11.586, 6.445, 12.538], [9.258, 7.702, 4.824], [5.754, 0.064, 13.277], [6.521, 4.736, 13.191], [1.02, 1.313, 3.16], [13.95, 6.408, 1.993], [10.462, 13.846, 6.852], [3.093, 0.567, 4.484], [2.767, 10.458, 9.145], [9.108, 9.199, 2.774], [12.295, 9.675, 1.158], [6.673, 9.723, 2.154], [11.236, 10.931, 4.822], [11.357, 13.835, 1.227], [0.316, 10.802, 9.072], [12.226, 7.825, 9.273], [13.092, 9.815, 3.527], [7.301, 4.308, 1.537], [10.649, 3.522, 7.822], [8.638, 6.456, 11.196], [13.547, 1.436, 6.978], [11.202, 13.651, 9.207], [3.855, 6.232, 8.528], [3.794, 12.783, 2.54], [6.325, 6.595, 3.222], [8.284, 2.504, 4.715], [5.306, 2.061, 7.984]], "S": [[1.57, 2.135, 1.099], [5.525, 4.522, 2.939], [12.421, 1.093, 13.462], [10.285, 1.927, 6.003], [12.542, 2.769, 8.665], [7.428, 12.75, 0.219], [1.711, 2.069, 7.817], [10.181, 1.106, 10.448], [6.692, 1.077, 4.916], [8.495, 12.828, 6.664], [6.713, 9.95, 12.243], [13.464, 9.437, 10.54], [1.452, 13.392, 5.767], [4.688, 0.056, 7.296], [10.367, 8.518, 0.994], [11.165, 5.42, 6.859], [3.577, 10.858, 7.055], [1.664, 5.296, 8.85], [7.52, 1.903, 7.988], [8.314, 6.229, 2.193], [8.055, 4.498, 5.537], [7.236, 13.17, 10.166], [10.407, 11.583, 9.602], [5.197, 8.043, 1.945], [4.674, 3.704, 6.61], [9.779, 11.342, 3.167], [9.913, 4.802, 11.943], [7.076, 6.848, 12.761], [12.845, 5.888, 10.571], [13.921, 10.26, 6.928], [7.777, 1.461, 12.76], [11.957, 12.955, 5.469]], "Te": [[13.39, 2.912, 4.451], [12.716, 7.312, 4.141], [3.956, 4.917, 13.354], [3.1, 7.241, 6.157], [6.696, 7.781, 5.472], [12.279, 4.581, 1.034], [7.59, 5.964, 8.854], [2.176, 5.539, 2.814], [13.75, 13.347, 9.648], [0.894, 3.13, 11.613], [3.644, 8.362, 10.286], [3.636, 11.48, 0.177], [11.811, 11.686, 13.51], [5.106, 1.088, 1.677], [9.038, 2.42, 2.185], [4.695, 3.117, 10.324], [10.32, 9.305, 6.612], [5.815, 11.52, 3.901], [3.641, 12.344, 10.693], [0.2, 8.239, 0.13], [10.164, 8.523, 11.077], [13.716, 13.17, 2.418], [6.747, 9.883, 8.595], [1.695, 10.024, 3.556]]}}, "structure_relaxed_by_dft": {"cubic_cell_side_angstrom": 14.024, "positions_angstrom": {"Ge": [[2.76, 2.838, 5.851], [3.269, 2.31, 12.782], [1.672, 11.139, 5.885], [2.467, 13.853, 7.988], [7.197, 13.939, 2.87], [8.422, 11.793, 8.643], [9.079, 13.614, 11.846], [1.235, 4.747, 5.248], [13.759, 2.817, 13.944], [6.194, 10.868, 0.115], [0.663, 6.516, 7.091], [0.05, 13.322, 13.612], [5.983, 11.277, 10.669], [7.172, 3.119, 11.356], [10.143, 5.287, 4.668], [1.109, 6.022, 11.036], [8.496, 3.481, 9.206], [11.591, 6.466, 12.502], [9.258, 7.699, 4.824], [5.773, 0.004, 13.246], [6.481, 4.705, 13.157], [1.056, 1.291, 3.161], [13.951, 6.368, 2.016], [10.439, 13.833, 6.824], [3.19, 0.625, 4.517], [2.783, 10.564, 9.156], [9.08, 9.176, 2.775], [12.273, 9.669, 1.161], [6.648, 9.685, 2.188], [11.217, 10.937, 4.805], [11.311, 13.779, 1.313], [0.335, 10.849, 9.08], [12.252, 7.854, 9.221], [13.076, 9.83, 3.521], [7.273, 4.286, 1.512], [10.656, 3.49, 7.782], [8.619, 6.45, 11.182], [13.503, 1.389, 6.947], [11.198, 13.694, 9.173], [3.952, 6.268, 8.503], [3.701, 12.73, 2.47], [6.296, 6.575, 3.23], [8.27, 2.521, 4.732], [5.334, 2.075, 7.971]], "S": [[1.523, 2.108, 1.052], [5.531, 4.479, 2.964], [12.363, 1.056, 13.464], [10.295, 1.916, 5.944], [12.507, 2.683, 8.671], [7.457, 12.701, 0.203], [1.669, 2.08, 7.792], [10.159, 1.145, 10.442], [6.667, 1.093, 4.914], [8.48, 12.796, 6.65], [6.811, 9.917, 12.221], [13.512, 9.45, 10.545], [1.433, 13.432, 5.77], [4.665, 0.108, 7.231], [10.361, 8.498, 0.995], [11.261, 5.368, 6.811], [3.559, 10.941, 7.042], [1.764, 5.274, 8.888], [7.543, 1.862, 7.969], [8.268, 6.223, 2.173], [8.076, 4.507, 5.579], [7.298, 13.136, 10.171], [10.458, 11.585, 9.551], [5.14, 8.019, 1.964], [4.646, 3.782, 6.696], [9.717, 11.336, 3.174], [9.885, 4.804, 11.992], [7.003, 6.827, 12.719], [12.816, 5.891, 10.474], [13.912, 10.268, 6.944], [7.774, 1.439, 12.785], [11.959, 12.952, 5.432]], "Te": [[13.378, 2.893, 4.43], [12.761, 7.316, 4.171], [3.904, 4.862, 13.361], [3.07, 7.284, 6.144], [6.68, 7.809, 5.46], [12.217, 4.553, 1.056], [7.605, 5.915, 8.842], [2.182, 5.466, 2.866], [13.764, 13.405, 9.599], [0.865, 3.14, 11.6], [3.687, 8.449, 10.254], [3.68, 11.362, 0.142], [11.788, 11.69, 13.534], [5.022, 1.088, 1.62], [9.01, 2.401, 2.204], [4.691, 3.014, 10.326], [10.318, 9.309, 6.607], [5.727, 11.498, 3.878], [3.689, 12.496, 10.633], [0.219, 8.225, 0.17], [10.135, 8.537, 11.06], [13.761, 13.114, 2.362], [6.683, 9.865, 8.613], [1.703, 10.02, 3.568]]}}, "run_times": ["melt and quench on a learned NEP in LAMMPS, and an anneal on PET-MAD-S 1.6, 6 runs (100 atoms): 924 to 1,531 s each on 4 vCPUs (AMD EPYC, Intel Xeon).", "r²SCAN+rVV10 relaxation in VASP, 6 runs (100 atoms): 394 to 1,785 s each on 16 vCPUs (AMD EPYC).", "r²SCAN response to a field in VASP, with no result: 99 s on 16 vCPUs (AMD EPYC).", "r²SCAN+rVV10 elastic constants in VASP, 6 runs (100 atoms): 879 to 1,251 s each on 16 vCPUs (AMD EPYC, Intel Xeon).", "HSE06 levels in VASP, 4 runs (100 atoms): 177 to 240 s each on 16 vCPUs (AMD EPYC).", "r²SCAN optical spectrum in VASP, 4 runs (100 atoms): 250 to 822 s each on 16 vCPUs (AMD EPYC, Intel Xeon).", "r²SCAN response to a field in VASP, 3 runs (100 atoms): 1,194 to 2,294 s each on 16 vCPUs (AMD EPYC, Intel Xeon).", "r²SCAN+rVV10 force constants in VASP, 3 runs (100 atoms): 390 to 795 s each on 16 vCPUs (AMD EPYC, Intel Xeon)."]}